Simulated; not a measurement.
{"formula": "Ca3YTi4O12", "space_group": "Pm", "property": "surface energy and work function", "of": {"face": "(0 0 1)", "terminations": ["2 O, with Ca at 0.86 Å, O at 1.00 Å, 2 Ti at 1.11 Å and O at 1.27 Å beneath it as cut", "2 O, with Ca at 0.86 Å, O at 0.98 Å, 2 Ti at 1.10 Å and O at 1.23 Å beneath it as cut"]}, "method": {"name": "r²SCAN on a slab", "program": "dft", "known_error": "In our r²SCAN tests on four faces of Fe and Ni, work functions were 0.25 to 1.0 eV too low, and Fe's mean surface energy matched measurement; other magnets' are untested."}, "notes": ["The slab was started in the crystal's magnetic order, and no other was tried at the face.", "The surface stress is rough: in our test on one face of a metal, it went from 0.8 to 1.9 N/m with the mesh and the thickness.", "The cut breaks 14.7 Ca–O (2.42 to 2.61 Å) and 9.8 Ti–O (1.96 to 1.99 Å) bonds per nm², for the two new faces together.", "The slab's two sides differ, so its energy and stress are their means, and any pair of numbers is in the order of the terminations.", "The slab's atoms weren't shaken in DFT, so any distortion that orders the orbitals at the face may have been missed. In our tests with a U on six faces whose ions have a choice of orbitals, shaking lowered two surface energies, by 12 and 23%.", "The slab is bare and stoichiometric. A learned potential (PET-OMat) chose its cut and starting positions, from which r²SCAN relaxed it, with its middle held. A reconstruction may have been missed, and no other thickness was tried.", "The remaining notes are on the crystal's structure and ground state.", "Without a U, r²SCAN can turn an insulating oxide or halide with moments into a metal.", "r²SCAN can give a metal moments that are too large, or that the real one lacks, and can choose the wrong order."], "caution": "Some of these results are doubtful; see the notes after them.", "values": {"mean_surface_energy_J_per_m2": 1.29, "work_function_eV": [3.21, 3.11], "mean_tensile_surface_stress_averaged_over_directions_N_per_m": 0.4, "outer_atoms_move_out_from_slab_middle_A": [{"O": -0.21}, {"O": -0.2}]}, "structure": {"cell": {"a": 5.349, "b": 7.635, "c": 5.487, "beta": 90.17}, "sites": [["Ca", "1a", 0, 0, 0], ["Ca", "1a", 0.4803, 0, 0.4961], ["Ca", "1b", 0.5023, 0.5, 0.5925], ["Y", "1b", 0.9796, 0.5, 0.1036], ["Ti", "2c", 0.4888, 0.2482, 0.0432], ["Ti", "2c", 0.9934, 0.2482, 0.5478], ["O", "1a", 0.5691, 0, 0.0661], ["O", "1a", 0.9092, 0, 0.5673], ["O", "1b", 0.0739, 0.5, 0.5173], ["O", "1b", 0.3961, 0.5, 0.0212], ["O", "2c", 0.1943, 0.2127, 0.2487], ["O", "2c", 0.2886, 0.2078, 0.7492], ["O", "2c", 0.7029, 0.2985, 0.331], ["O", "2c", 0.7919, 0.2996, 0.8429]], "relaxed_in": "r²SCAN", "starting_structure": "a calculated one from the Materials Project", "slab": {"atoms": 40, "thickness_A": 11.0, "surface_cell": {"a": 5.35, "b": 7.64, "gamma": 90.0}}}, "ground_state": {"method": "r²SCAN", "program": "dft", "energy_above_hull_meV_per_atom": 0, "magnetic_order": "ferromagnetic", "kind_of_order_is_decided_in_this_method": false}, "notes_on_the_results": {"notes": ["In r²SCAN+U (U = 1.4 eV on Ti) the crystal is a metal. Here it's relaxed and cut without the U, which our slabs keep only for closed shells, or for magnets with a clear gap. The slab's d or f electrons may still have settled in other orbitals than the crystal's, which isn't checked directly.", "Another cut of this face gives 1.38 J/m², as the mean of its two sides.", "The remaining notes are on the crystal's structure and ground state.", "The magnetic order is undecided, since the lowest states are too close to rank with confidence.", "The ground state's Fermi level lies about 0.5 eV above a gap of about 3.0 eV, with 1 electron between them for every 20 atoms. A functional without exact exchange, or a high symmetry, can spread out a carrier that the real crystal traps."]}, "run_times": {"this_property": ["The learned potential PET-OMat, first guess at the structure, which DFT may not use (20 atoms): 7 s on 4 vCPUs (AMD EPYC).", "The learned potential PET-OMat, screening and relaxations of candidate slabs, 3 runs (at most 96 atoms): from 1.7 min (1 face) to 5.1 min (13 faces) on 16 vCPUs (AMD EPYC), summing to 9.1 min.", "r²SCAN relaxation in a fixed cell, 5 runs (40 atoms, spin-polarised, cell with vacuum): from 88 s (35 k-points, 6 steps) to 3.2 min (49 k-points, 6 steps) on 16 vCPUs (AMD EPYC), summing to 9.5 min.", "r²SCAN single point, 8 runs (spin-polarised): from 2.0 min (40 atoms, 80 k-points, cell with vacuum) to 4.5 min (40 atoms, 110 k-points, cell with vacuum) on 16 vCPUs (AMD EPYC), summing to 21 min.", "Together these used 11 vCPU-hours.", "These runs were for 5 cuts of its faces together."]}}